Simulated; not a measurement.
{"formula": "Bi2MnF12", "space_group": "P1", "property": "lattice thermal conductivity", "of": {"temperature_K": 600}, "method": {"name": "the phonons' Boltzmann equation with three-phonon, four-phonon and isotope scattering but none by spins, and wave-like tunnelling between branches, on forces from r²SCAN+U", "program": "The DFT code, phono3py 4.13 and FourPhonon 1.3, with our own scripts for the force constants", "known_error": "In our tests near 300 K, some in PBEsol, crystals that were too anharmonic for this method or had imaginary modes came out at 0.3 to 4 times the measured value."}, "notes": ["The crystal is taken as perfectly ordered, and any mixing of its elements on one kind of site, as in a solid solution, would usually lower the conductivity, and greatly if their masses differ widely.", "The forces are those of the ferromagnetic state that was calculated, at 0 K. Heat that the spins carry is left out, and so is their scattering of phonons. That scattering would lower the lattice's part, above all where the spins are disordered. In our test at 300 K, MnF₂, MnO and MnTe, and NiO and Fe₂O₃ with a U, came out at 0.7 to 1.4 times their measured conductivities, but Cr₂O₃ at 3.4 times.", "An element's sites are numbered in the order in which the structure lists them.", "Wavevectors q are in the reciprocal axes of the conventional cell.", "The vibrations are calculated without spin–orbit coupling, which can shift them with such heavy atoms.", "The remaining notes are on the crystal's structure and ground state.", "In our tests on five chlorides and bromides, the gap in r²SCAN with a U was up to 1.5 eV too narrow. We have tested no fluoride, whose gap may be several eV too narrow.", "r²SCAN+U can choose the wrong magnetic order, or give one to a crystal that really has none."], "caution": "Some of these results are doubtful; see the notes after them.", "values": {"conductivity_W_per_m_K": null}, "structure": {"cell": {"a": 5.171, "b": 5.176, "c": 8.285, "alpha": 101.7, "beta": 97.57, "gamma": 108.77}, "sites": [["Bi", "1a", 0, 0, 0], ["Bi", "1a", 0.3809, -0.0401, 0.6522], ["Mn", "1a", 0.7003, 0.5283, 0.3178], ["F", "1a", 0.0134, 0.7588, 0.7196], ["F", "1a", 0.0876, 0.6926, 0.4176], ["F", "1a", 0.1988, 0.7416, 0.0536], ["F", "1a", 0.2312, 0.2201, 0.5634], ["F", "1a", 0.3335, 0.3553, 0.2193], ["F", "1a", 0.3668, 0.208, 0.8892], ["F", "1a", 0.5128, 0.7297, 0.7919], ["F", "1a", 0.6026, 0.7725, 0.4848], ["F", "1a", 0.6736, 0.2853, 0.4384], ["F", "1a", 0.754, 0.796, 0.1992], ["F", "1a", 0.7855, 0.313, 0.1558], ["F", "1a", 0.7799, 0.2187, 0.7466]], "relaxed_in": "r²SCAN+U (U = 1.7 eV on Mn)", "starting_structure": "a calculated one from the Open Quantum Materials Database"}, "ground_state": {"method": "r²SCAN+U", "program": "dft", "energy_above_hull_meV_per_atom": 28, "magnetic_order": "ferromagnetic", "kind_of_order_is_decided_in_this_method": false}, "notes_on_the_results": {"notes": ["The conductivity isn't settled, since at 600 K the calculated widths of its phonons are on average 17.7% of their frequencies, counting none as over 100%, and we trust this perturbation theory only up to 8%. Without four-phonon scattering, whose calculated rates are unsure once they are so high, the mean width would be 10.0%. The fitted force constants give no imaginary phonon.", "The solution itself came to 0.70 W/(m K), as a mean over directions. That and the figures below may be far off, and count as no values. In our tests, crystals that were too anharmonic mostly came out at 0.4 to 0.9 times their measured conductivities, but CuI at 4 times. The force constants were fitted to the forces in 296 randomly displaced supercells, with Born charges found by perturbation theory with PBEsol+U, on the crystal as relaxed in that, with a U of 3.9 eV on Mn.", "By direction, the solution came to 0.78 W/(m K) along a, 0.56 along b and 0.74 along c.", "The heat capacity is 2.94 MJ/(m³ K). In displacements as large as classical thermal motion's, the cubic forces are 25% of the harmonic ones. The strongest bonds set that figure, which says little of a loosely held atom. Over all the modes, most of which carry little heat, the phonons' widths are on average 17.7% of their frequencies, and would be 10.0% without four-phonon scattering. Four-phonon collisions make 37% of the scattering of those that carry the heat.", "Half of the heat is carried by phonons below 31 cm⁻¹, and nine tenths below 266, in a spectrum that reaches 717. Half is carried by free paths of over 3.4 nm, in modes that hold 0.39% of the heat capacity. Half is carried by phonons that are faster than 1.7 km/s, and half by those that live longer than 1.5 ps. These medians follow whichever modes still carry the heat, so more scattering can raise them.", "By frequency, in steps of 100 cm⁻¹ from zero, the shares of the heat are 80, 7, 4, 2, 1 and 3%, with 2% above 600. By branch, counted from the lowest at each wavevector, the first 6 carry 16, 34, 23, 4, 1 and 1%, and the other 39 together 21%.", "These are the 8 modes with the largest shares of the heat on this mesh of 567 wavevectors, each with its number of equivalent wavevectors, its frequency, speed and lifetime, and their joint share: branch 2 at q = (0, 1/9, 0), ×2, 16 cm⁻¹, 2.7 km/s, 6.6 ps, 3.5%; branch 3 at q = (0, 0, 1/7), ×2, 22 cm⁻¹, 3.7 km/s, 4.4 ps, 3.3%; branch 3 at q = (1/9, −1/9, 0), ×2, 31 cm⁻¹, 3.5 km/s, 3.2 ps, 3.0%; branch 2 at q = (0, 0, 1/7), ×2, 18 cm⁻¹, 3.1 km/s, 5.6 ps, 2.9%; branch 2 at q = (1/9, −1/9, 0), ×2, 20 cm⁻¹, 2.8 km/s, 4.5 ps, 2.7%; branch 2 at q = (1/9, 0, 0), ×2, 21 cm⁻¹, 3.4 km/s, 3.0 ps, 2.5%; branch 3 at q = (1/9, 0, 0), ×2, 29 cm⁻¹, 3.6 km/s, 2.3 ps, 2.1%; branch 3 at q = (0, 1/9, 0), ×2, 20 cm⁻¹, 2.6 km/s, 4.0 ps, 2.0%. The modes nearest Γ also stand for the longer waves that the mesh misses, so their shares, and those of the lowest frequencies, depend on the mesh. The four-phonon rates are sampled at random, so the lifetime and share of a mode that is scattered mostly that way can be far off.", "It would be 20% higher without four-phonon scattering, the same with one isotope of each element, and the same by relaxation times. Tunnelling between modes gives 73% of it, or 0.51 W/(m K), which is left out of the shares of the heat above. Our own correction for the longest sound waves, which phono3py's mesh samples poorly, gives 5% of the conductivity. In grains of 100 nm, whose walls scatter every phonon, it is 0.69 W/(m K), or 99% as much. That includes 0.51 W/(m K) of tunnelling, which was calculated again with the walls' scattering added to the modes' widths. Of the heat in those grains, tunnelling aside, half is carried below 33 cm⁻¹ and nine tenths below 276, and the lowest three branches carry 71%. With tunnelling, the conductivity within such a grain is 0.77 W/(m K) along a, 0.56 along b and 0.73 along c. Tunnelling isn't calculated again for the mean values without four-phonon scattering and with one isotope of each element, but is held at 0.51 W/(m K).", "By the fitted force constants, the lowest optical mode at Γ is 48 cm⁻¹, with 60% of its kinetic energy on F (12% on F3) and 38% on Bi (23% on Bi2 and 15% on Bi1); and the lowest mode of the waves that double the cell, at q = (1/2, 0, 0), is 19 cm⁻¹, with 56% of its kinetic energy on F (16% on F2 and 11% on F9) and 35% on Bi (25% on Bi2). Under 40 cm⁻¹ the fit can be off by tens of cm⁻¹, and can hide a weak instability. A mode can be low because its atoms are heavy, so these shares needn't show which atom is held most loosely.", "At 600 K its phonons are strongly damped. Heat then also shifts their frequencies, which is left out, and can change the value by a third or more.", "A separate calculation of its harmonic spectrum, by frozen waves, found no imaginary mode at its own wavevectors.", "The remaining notes are on the crystal's structure and ground state.", "The crystal's relaxation moved far from the starting structure.", "Learned potentials relaxed some other structures of this formula and put them higher, and DFT didn't calculate them, so one may still be lower.", "The magnetic order is undecided, since the lowest states are too close to rank with confidence.", "The gap depends on the order: in r²SCAN+U and on the same k-points, another state, with opposed spins and no net moment, has a gap that is 0.05 eV wider."]}, "run_times": {"this_property": ["Drawing of randomly displaced supercells: 4 s on 4 vCPUs (AMD EPYC).", "r²SCAN+U single point, 300 runs (spin-polarised): from 11 s (45 atoms, 2×2×2 k-mesh) to 2.8 min (75 atoms, 18 k-points) on 16 vCPUs (Intel Xeon), summing to 3.0 h.", "PBEsol+U single point (15 atoms, 60 k-points, spin-polarised): 39 s on 4 vCPUs (Intel Xeon).", "PBEsol+U single point (15 atoms, 196 k-points, spin-polarised): 39 s on 16 vCPUs (Intel Xeon).", "PBEsol+U relaxation (15 atoms, 60 k-points, spin-polarised, 10 steps): 43 s on 16 vCPUs (Intel Xeon).", "PBEsol+U single point with band energies, 3 runs (15 atoms, 196 k-points, spin-polarised): from 29 s (bands at 15 k-points) to 2.4 min (bands at 197 k-points) on 16 vCPUs (Intel Xeon), summing to 3.7 min.", "PBEsol+U DFPT permittivity and Born charges with their ground state (15 atoms, 90 k-points, further k-points of its own for the field's response, spin-polarised): 3.3 min on 16 vCPUs (Intel Xeon).", "phono3py and FourPhonon, phonon Boltzmann transport with three-phonon scattering and randomly sampled four-phonon processes, after a fit of force constants to given forces (15 atoms, 567 three-phonon q-points): 24 min on 32 vCPUs (AMD EPYC).", "Together these used 63 vCPU-hours."]}}